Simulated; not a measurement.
{"formula": "SnSe2", "space_group": "R-3m", "property": "band gap", "method": {"name": "HSE06, without phonons or spin–orbit coupling, but for the values that name the coupling", "program": "dft"}, "notes": ["HSE06's band edges were sought on its k-mesh, at points where the ground state's bands lie at or near their edges, and where its own levels pointed to a narrower gap. So a place that symmetry doesn't fix is usually taken from those bands, and is only rough.", "The change that spin–orbit coupling makes to the gap is from HSE06 made self-consistent with it.", "Coordinates of k are in the reciprocal axes of the conventional cell."], "structure": {"cell": {"a": 3.824, "c": 19.027}, "sites": [["Sn", "3a", 0, 0, 0], ["Se", "6c", 0, 0, 0.2506]], "relaxed_in": "r²SCAN+rVV10", "starting_structure": "a calculated one from the Alexandria database"}, "values": {"band_gap_eV": 0.96, "gap_type": "indirect", "valence_top_at": "near k = (0, 0.14, 1.04)", "conduction_bottom_at": "zone-boundary point k = (0, 0.5, 1)", "least_direct_gap_eV": 1.24, "least_direct_gap_at": "zone-boundary point k = (0, 0.5, 1)", "band_gap_with_spin_orbit_eV": 0.96, "least_direct_gap_with_spin_orbit_eV": 1.12}, "measured": ["Measured on SnSe2 (phase not stated): band gap 1.0 eV (single crystal, indirect).", "Measured on SnSe2 (P-3m1): band gap 1.21 eV (300 K, piezoreflectance).", "Measured on SnSe2 (CdI2 type, P-3m1): band gap 0.97 eV (single crystal, 300 K, indirect, forbidden transitions, optical absorption edge).", "Measured on SnSe2 (CdI2 type, P-3m1): smallest direct gap 1.62 eV (single crystal, 300 K, forbidden direct transitions, optical absorption edge).", "Measured on SnSe2 (phase not stated): smallest direct gap 1.97 eV (single crystal, 77 K, allowed direct transitions, n-type, optical absorption)."], "ground_state": {"method": "r²SCAN+rVV10", "program": "dft", "energy_above_hull_meV_per_atom": 6, "band_gap_eV": 0.55, "band_gap_with_spin_orbit_eV": 0.56, "magnetic_order": "none"}, "notes_on_the_results": {"notes": ["The remaining notes are on the crystal's structure and ground state.", "The crystal's relaxation began in space group C2/m with 3 atoms in the primitive cell, and ended within 0.03 Å of the higher symmetry of space group R-3m.", "The crystal lies 6 meV per atom above another structure of this formula, a measured one (COD 1548807) in space group P-3m1."], "on_the_method": {"known_error": "In our tests on 27 semiconductors to which it gave under 1 eV, HSE06 missed the measured gap by 0.2 eV on average."}}, "run_times": {"this_property": ["HSE06 single point with band energies, 2 runs (3 atoms): 9 s (64 k-points, bands at 2 k-points) and 59 s (196 k-points, bands at 6 k-points) on 16 vCPUs.", "HSE06+SOC single point with band energies (3 atoms, 64 k-points, bands at 2 k-points): 43 s on 16 vCPUs (AMD EPYC).", "Together these used 30 vCPU-minutes."]}}